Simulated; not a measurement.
{"formula": "SrNbO2N", "space_group": "I4/mcm", "property": "relaxed structure and formation energy", "method": {"name": "r²SCAN", "program": "dft", "known_error": "On oxides and halides in our tests, it missed measured formation enthalpies by 0.07 eV per atom and volumes by 1% on average. Its competing phases and elements may have used any of our builds. Put on one zero, their energies agreed within 0.13 meV per atom in nine of ten, but about one magnetic run in fifty ended in another state."}, "notes": ["A learned potential took the relaxation's first steps, and DFT finished it. No distortion of lower symmetry was looked for, except any that an order of spins or orbitals brings, so the crystal may be unstable against one.", "The hull is built from a list of measured and predicted phases of these elements, in the same method. Most of those were relaxed by a learned potential and then loosely by DFT, which in a few left the potential's cell as it was.", "In our tests the cohesive energies of 22 transition metals missed by 0.4 eV per atom on average, and a compound carries its elements' errors in proportion.", "The formation energy is relative to fcc Sr (ferromagnetic in r²SCAN, unlike the real metal; the moments lower that metal by about 8 meV per Sr atom), bcc Nb, O₂ molecules and N₂ molecules."], "caution": "Some of these results are doubtful; see the notes after them.", "values": {"formation_energy_eV_per_atom": -2.494, "energy_above_hull_meV_per_atom": 59, "cohesive_energy_eV_per_atom": 6.23, "band_gap_eV": 0.64, "gap_is_direct": true, "least_direct_gap_eV": 0.64, "density_g_per_cm3": 5.79, "volume_Å3_per_atom": 13.0, "magnetic_order": "none", "dimensions_of_bonding": 3, "is_polar": false, "nearest_neighbours_Å": {"Nb–O": 2.03, "Nb–N": 2.05, "Sr–O": 2.6}, "neighbours": {"Sr": "8 O (4 at 2.60 and 4 at 3.14 Å) and 4 N at 2.82 Å [distorted SrO₈N₄ cuboctahedron]", "Nb": "4 O at 2.03 Å and 2 N at 2.05 Å [NbO₄N₂ octahedron]", "O": "2 Nb at 2.03 Å (158° apart) and 4 Sr (2 at 2.60 and 2 at 3.14 Å)", "N": "2 Nb at 2.05 Å (180° apart) and 4 Sr at 2.82 Å"}, "shortest_distances_of_other_pairs_Å": {"Sr–Nb": 3.48, "Sr–Sr": 3.98, "Nb–Nb": 3.98}, "lowest_mixture_of_other_formulas": [{"formula": "Sr2NbO3N", "space_group": "Cmcm", "share_of_atoms": 0.467, "formation_energy_eV_per_atom": -2.696, "structure_is_from": "OQMD"}, {"formula": "Sr5Nb4O15", "space_group": "P-3c1", "share_of_atoms": 0.32, "formation_energy_eV_per_atom": -3.215, "structure_is_from": "the Materials Project"}, {"formula": "Nb3N5", "space_group": "Cmcm", "share_of_atoms": 0.213, "formation_energy_eV_per_atom": -1.075, "structure_is_from": "the Materials Project"}], "energy_above_that_mixture_meV_per_atom": 22}, "measured": ["Measured: band gap 1.8 eV (perovskite, powder, UV-vis diffuse reflectance spectroscopy)."], "structure": {"cell": {"a": 5.635, "c": 8.185}, "sites": [["Sr", "4b", 0, 0.5, 0.25], ["Nb", "4c", 0, 0, 0], ["O", "8h", 0.2005, 0.7005, 0], ["N", "4a", 0, 0, 0.25]], "relaxed_in": "r²SCAN", "before_relaxation": {"source": "a calculated one from the Open Quantum Materials Database", "space_group": "I4/mcm", "cell": {"a": 5.648, "c": 8.236}, "sites": [["Sr", "4b", 0, 0.5, 0.25], ["Nb", "4c", 0, 0, 0], ["O", "8h", 0.1954, 0.6954, 0], ["N", "4a", 0, 0, 0.25]]}}, "notes_on_the_results": {"notes": ["With a gap as narrow as this crystal's, r²SCAN can put the wrong valley lowest, as it does in Ge.", "Through its 8 O and 4 N, Sr shares faces with 6 Sr and 8 Nb, and corners with 12 Sr. Through its 4 O and 2 N, Nb shares faces with 8 Sr, and corners with 6 Nb (Nb–O/N–Nb 158 to 180°).", "The crystal lies 59 meV per atom above another structure of this formula, one from OQMD in space group Ima2. That structure has a formation energy of −2.554 eV per atom and 13.5 Å³ per atom, and is listed with 10 atoms in its primitive cell. On its own mesh of k-points, that structure's gap is 1.9 eV in r²SCAN.", "No moments survive from a start with parallel spins.", "The band gap is direct, at Γ.", "At its size, the gap in r²SCAN is typically 20 to 40% too narrow, by our tests, and can be under half the real one."]}, "run_times": {"relaxation_and_ground_state": ["The learned potential PET-MAD, first guess at the structure, which DFT may not use (10 atoms): 9 s on 4 vCPUs (AMD EPYC).", "r²SCAN single point, 3 runs (10 atoms): from 7 s (75 k-points, spin-polarised) to 12 s (8×8×8 k-mesh) on 4 vCPUs (Intel Xeon), summing to 27 s.", "r²SCAN relaxation (10 atoms, 5×5×5 k-mesh, 5 steps): 9 s on 4 vCPUs (Intel Xeon).", "r²SCAN single point with band energies, 2 runs (10 atoms, 200 k-points): 6 s (bands at 3 k-points) and 14 s (bands at 106 k-points) on 4 vCPUs (Intel Xeon).", "Together these used 4.3 vCPU-minutes."]}}